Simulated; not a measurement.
{"formula": "Nd(IO3)3", "space_group": "P2_1/c", "property": "point defect", "of": {"defect": "interstitial H"}, "method": {"name": "r²SCAN supercell at one k-point, searched from several starting structures in PBEsol, corrected for its size, and set against HSE06's band edges", "program": "VASP 6.6.1, with our DFT code for the band edges and the permittivity, and pydefect 0.10.1 for the correction"}, "notes": ["Charges from +1 to −1 were calculated, in a supercell of 104 atoms whose images lie 10.7 Å apart. There, at one mean-value k-point, away from Γ, VASP relaxed ten defect structures with PBEsol, and then, with r²SCAN, the best at each charge that the defect held. A relaxation stops, often at its first step in the second functional, once it is predicted to gain under 4 meV more in the first or 8 meV in the second, and that gain is counted. One that runs out of steps may have up to 50 meV left. The size correction (after Kumagai and Oba) uses a static permittivity of 8.8 to 15.2 by axis.", "Only its likeliest places were calculated, so a lower one may have been missed. Only the nearest neighbours are listed, so longer bonds may be left out. HSE06 often makes so wide a gap too narrow, by a few tenths of an eV or, in the widest, by over 2 eV, so levels may lie further from one edge or both than is given, and one just inside the true gap may be missed. The edges' error also passes into the formation energies of charged states, and of those with a shallow or localised carrier.", "The remaining notes are on the crystal's structure and ground state.", "Nd is calculated as trivalent, with its 4f electrons held in the core, so their moment and levels are left out. Its PAW file is pslibrary's, regenerated with an added f projector that was set by agreement with VASP.", "The gap in r²SCAN is usually too narrow, but the 4f levels that are left out, above all Pr's and Tb's, can really lie inside a wide gap, and make the real one narrower still.", "The ground state's values with spin–orbit coupling are our DFT code's without it, plus the changes that VASP finds in r²SCAN, since our DFT code can't add it with our PAW files that hold 4f electrons in the core."], "values": {"host_band_gap_eV": 4.91, "stable_charges": [1, -1], "further_charges_may_be_stable": true, "transition_levels": [{"charges": "+1/-1", "above_valence_band_eV": 3.29, "below_conduction_band_eV": 1.61}], "formation_energy_with_fermi_level_at_valence_band_top_eV": {"+1": -1.24, "0": 2.1, "-1": 5.35}, "formation_energy_with_fermi_level_in_mid_gap_eV": 1.21, "growth_for_these_energies": {"chemical_potentials_from_elements_at_0_K_eV": {"H": -1.52}, "in_equilibrium_with": ["I₂ gas at 1000 K and 1 bar", "solid Nd₃IO₈ (structure by analogy)", "solid H₂O from the Materials Project"]}, "capture_of_a_carrier": {"charge_before": -1, "captures": "hole", "zero_phonon_line_eV": 3.25, "relaxation_energy_eV": 1.13, "mean_phonon_energy_meV": 49, "huang_rhys_factor": null, "classical_barrier_to_nonradiative_capture_eV": 1.0, "emission_peak_if_radiative_eV": 2.12, "emission_width_at_300_K_eV": 0.64}}, "structure": {"cell": {"a": 8.866, "b": 5.947, "c": 16.839, "beta": 114.56}, "sites": [["Nd", "4e", 0.1396, 0.2313, 0.0996], ["I", "4e", 0.0703, 0.1863, 0.3507], ["I", "4e", 0.3591, 0.6393, 0.5225], ["I", "4e", 0.4168, 0.5916, 0.801], ["O", "4e", 0.0609, 0.0528, 0.703], ["O", "4e", 0.0931, 0.0894, 0.458], ["O", "4e", 0.0952, 0.609, 0.67], ["O", "4e", 0.1349, 0.5975, 0.4911], ["O", "4e", 0.3338, 0.5892, 0.8829], ["O", "4e", 0.3428, 0.1834, 0.2548], ["O", "4e", 0.3595, 0.0859, 0.9471], ["O", "4e", 0.3702, 0.5003, 0.1329], ["O", "4e", 0.4028, 0.0304, 0.1194]], "relaxed_in": "r²SCAN", "starting_structure": "a calculated one from the Materials Project"}, "ground_state": {"method": "r²SCAN", "program": "our DFT code", "energy_above_hull_meV_per_atom": 0, "magnetic_order_without_4f_moments": "none"}, "notes_on_the_results": {"notes": ["Aligned by the mean electrostatic potential, HSE06's valence-band top lies 0.66 eV below r²SCAN's, and its conduction-band bottom 0.35 eV above r²SCAN's, whose gap is 3.90 eV with the supercell's settings. These values leave out spin–orbit coupling, which narrows the ground state's gap by 0.09 eV. The 4f electrons of Nd are held in the core, so any band edge, level or trapping that they would bring is left out. Unless it is said below, a deep level stays put while those edges move, so its depth changes by that edge's shift.", "The level (+1/−1) takes more than one electron at once, but there the charge 0 lies 0.04 eV higher, so near that a negative U isn't shown.", "At a charge of +1, it has 1 O at 0.97 Å. At a charge of −1, it has 1 O at 0.97 Å, and one O atom has moved 1.1 Å off its site.", "By these energies the crystal can't form from I₂ and O₂ at 1000 K and 1 bar (−1.06 eV for I and −1.10 eV for O), so the growth that needs the least of those gases is taken, whether or not it is the best. The competing phases have Nd only as trivalent, so a real phase with another valence could raise the defect's least cost. From H₂ gas at 1000 K and 1 bar, whatever else that would form, H⁺ costs −2.05 eV with the Fermi level at the valence-band top.", "At a charge of −1 the defect can capture a hole from the valence-band top, which frees 3.25 eV. The atoms then move, by 7.9 amu^½ Å in mass-weighted distance, and give 1.13 eV to phonons, so the emission peaks at 2.12 eV. Of that relaxation, 0.21 eV is the correction for the cell's size, mostly for the ions' polarisation beyond it. The motion and its forces are only those within the cell. By the forces that set off that motion, the phonons' mean energy is 49 meV, and so the Huang–Rhys factor is 23. That makes the band 0.55 eV wide at half its height in the cold, and 0.64 eV at 300 K. The two states' parabolas cross 1.00 eV up, which is the classical barrier to capture without light. Any error in HSE06's gap passes into these energies. This capture is at the level (0/−1), 3.25 eV above the valence-band top and 1.65 eV below the conduction-band bottom. That isn't among the levels above, since the state at a charge of 0 misses being stable by 0.04 eV where it comes nearest. In that state, with one unpaired electron and 73% of the atoms' spin on one I and one O, it has 1 O at 0.96 Å. Stiff modes rule the phonons' mean energy, and far softer ones the atoms' motion, so that Huang–Rhys factor can't be trusted. The hole is taken from its band's edge, though by this method it first traps itself in this crystal, by 0.54 eV, which would lower the zero-phonon line by as much. In our tests in GaN, this method's emission peaks were 0.15 to 0.9 eV too low.", "In r²SCAN the lowest state at a charge of −1 came from the proton's own structure, and lies 0.91 eV below the best from the other starting structures. From +1 to that state the H stays bonded to O, and one I–O bond lengthens from 1.90 to 2.88 Å.", "H is bonded at −1 as it is at +1, so it isn't a hydride there, and the two electrons are on the host.", "Steam and hydrogen's other gaseous compounds are counted only as solids at 0 K, so in a crystal that hydrogen reduces easily the true formation energy is higher. With the Fermi level less than 1.24 eV above the valence-band top its energy is below zero, so it would form until it had pushed the Fermi level back."], "on_the_method": {"known_error": "This sort of defect wasn't checked systematically, but donors' levels deeper than 0.1 eV were 0.4 eV from measured ones on average, and anion vacancies' 0.6 eV; formation energies were 0.5 eV off for Schottky and Frenkel pairs, nearly all in halides, and a like calculation of neutral oxygen vacancies was 0.8 eV off."}}, "run_times": {"this_property": ["Our DFT code, r²SCAN single point (52 atoms, 12 k-points): 10 s on 16 vCPUs (AMD EPYC).", "Our DFT code, HSE06 single point with band energies (52 atoms, 8 k-points, bands at 2 k-points): 5.0 min on 32 vCPUs (Intel Xeon).", "Our DFT code, r²SCAN single point with band energies (52 atoms, 30 k-points, bands at 4 k-points): 18 s on 16 vCPUs (Intel Xeon).", "Our DFT code, r²SCAN DFPT Γ-point phonons, permittivity and Born charges with their ground state (52 atoms, 12 k-points, 48-point k-mesh for the field's response in a reduced basis): 86 min on 16 vCPUs (AMD EPYC).", "pydefect, finite-size charge corrections, 12 runs: 2 to 4 s each on 4 vCPUs, summing to 35 s.", "Its runs, timed or not, include those on the perfect crystal, and any on an element, but not those behind its hull of competing phases."]}}